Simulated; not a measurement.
{"formula": "TiTe", "space_group": "P6_3/mmc", "property": "altermagnetism and spin splitting", "method": {"name": "r²SCAN", "program": "dft", "known_error": "Its classing of a given order agreed with a second analysis for all 137 antiferromagnets in our tests, so it is as sure as the calculated order and structure."}, "notes": ["The values leave out spin–orbit coupling.", "The remaining notes are on the crystal's structure and ground state.", "A real form can lie above another if it is made at high pressure or temperature. DFT can also misrank two forms, as r²SCAN puts rutile above anatase, and hcp Co above bcc."], "caution": "The crystal's structure or ground state is in some doubt; see the notes after the results.", "structure": {"cell": {"a": 3.929, "c": 6.933}, "sites": [["Ti", "2a", 0, 0, 0], ["Te", "2c", "1/3", "2/3", 0.25]], "relaxed_in": "r²SCAN", "starting_structure": "a measured one from the Crystallography Open Database"}, "values": {"is_altermagnet": false, "largest_spin_moment_within_a_sphere_μB": 1.33, "best_other_order_less_best_altermagnet_meV_per_magnetic_atom": -138}, "ground_state": {"method": "r²SCAN", "program": "dft", "energy_above_hull_meV_per_atom": 57, "magnetic_order": "antiferromagnetic", "kind_of_order_is_decided_in_this_method": false}, "notes_on_the_results": {"notes": ["In the calculated order, spins are parallel out to 3.47 Å, and opposed in 2/3 of the Ti–Ti pairs at 3.93 Å and in 2/3 at 5.24 Å. The real crystal's pattern can be another.", "It isn't an altermagnet, since a translation takes one spin's atoms to the other's, which makes the two spins' bands the same at every k-point. Of the orders that were searched, the best altermagnet lies 138 meV per Ti higher. That compares the best order of each sort on the structure and k-points of the search's rougher runs, and so leaves out what each gains by relaxing.", "The remaining notes are on the crystal's structure and ground state.", "Its volume ends 13% larger and its cell's c ends 8% longer than in the measured structure from which it began, which is beyond the usual error.", "Another structure of this formula, one built by analogy with a form of ZrTe, in space group Pnma, lies 15 meV per atom below the crystal.", "The magnetic order is undecided, since the states that were compared may fill their orbitals differently. Only some starts reach its moments, and DFT often gives such a metal moments that the real one lacks, so this one's may not be real.", "In its magnetic order, a distortion strains the crystal by up to 0.6%, which is averaged out in the structure that is given."]}}